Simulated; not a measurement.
{"formula": "LiCa2C3H", "space_group": "P4/mbm", "property": "point defect", "of": {"defect": "C vacancy", "site": ["C", "2d", 0, 0.5, 0]}, "method": {"name": "r²SCAN supercell at one k-point, searched from several starting structures in PBEsol, corrected for its size, and set against HSE06's band edges", "program": "VASP 6.6.1, with our DFT code for the band edges and the permittivity, and pydefect 0.10.1 for the correction"}, "notes": ["The remaining notes are on the crystal's structure and ground state.", "The gap in r²SCAN is typically 20 to 30% too narrow, by our tests."], "caution": "Some of these results are doubtful; see the notes after them.", "structure": {"cell": {"a": 6.792, "c": 3.75}, "sites": [["Li", "2a", 0, 0, 0], ["Ca", "4h", 0.1815, 0.6815, 0.5], ["C", "2d", 0, 0.5, 0], ["C", "4g", 0.3624, 0.8624, 0], ["H", "2b", 0, 0, 0.5]], "relaxed_in": "r²SCAN", "starting_structure": "a measured one from the Crystallography Open Database"}, "values": {"host_band_gap_eV": 2.0, "stable_charges": [2, 1, 0, -1, -2], "transition_levels": [{"charges": "+2/+1", "above_valence_band_eV": 0.96, "below_conduction_band_eV": 1.04}, {"charges": "+1/0", "above_valence_band_eV": 1.12, "below_conduction_band_eV": 0.87}, {"charges": "0/-1", "above_valence_band_eV": 1.58, "below_conduction_band_eV": 0.42}, {"charges": "-1/-2", "above_valence_band_eV": 1.79, "below_conduction_band_eV": 0.21}], "formation_energy_with_fermi_level_at_valence_band_top_eV": {"+2": -0.59, "+1": 0.37, "0": 1.49, "-1": 3.07, "-2": 4.86}, "formation_energy_with_fermi_level_in_mid_gap_eV": 1.37, "growth_for_these_energies": {"favours_the_defect": "most", "chemical_potentials_from_elements_at_0_K_eV": {"C": -0.53}, "in_equilibrium_with": ["elemental Ca", "solid CaH₂ from the Materials Project", "solid Li₂Ca from the Materials Project"]}, "opposite_growth": {"chemical_potentials_from_elements_at_0_K_eV": {"C": 0.0}, "in_equilibrium_with": ["elemental C"], "adds_to_formation_energy_eV": 0.53}, "unpaired_electrons": {"+2": 0, "+1": 1, "0": 2, "-1": 1, "-2": 0}, "capture_of_a_carrier": {"charge_before": 2, "captures": "electron", "zero_phonon_line_eV": 1.04, "relaxation_energy_eV": 0.55, "mean_phonon_energy_meV": 106, "huang_rhys_factor": 5.2, "classical_barrier_to_nonradiative_capture_eV": 0.11, "emission_peak_if_radiative_eV": null, "emission_width_at_300_K_eV": null}}, "ground_state": {"method": "r²SCAN", "program": "our DFT code", "energy_above_hull_meV_per_atom": 0, "magnetic_order": "none"}, "notes_on_the_results": {"notes": ["Charges from +2 to −2 were calculated, in a supercell of 56 atoms whose images lie 9.6 Å apart. There, at one mean-value k-point, away from Γ, VASP relaxed 16 defect structures with PBEsol, and then, with r²SCAN, the best at each charge that the defect held. A relaxation stops, often at its first step in the second functional, once it is predicted to gain under 4 meV more in the first or 8 meV in the second, and that gain is counted. One that runs out of steps may have up to 50 meV left. The size correction (after Kumagai and Oba) uses a static permittivity of 13 to 45 by axis. Of two sites it is on the one that is lowest at a charge of 0, by 0.00 eV in PBEsol. Its other charges were started only there, and on another site its levels may differ.", "Aligned by the mean electrostatic potential, HSE06's valence-band top lies 0.23 eV below r²SCAN's, and its conduction-band bottom 0.19 eV above r²SCAN's, whose gap is 1.57 eV with the supercell's settings. Unless it is said below, a deep level stays put while those edges move, so its depth changes by that edge's shift.", "At a charge of 0, with two unpaired electrons and 43% of the atoms' spin on two C, its 2 nearest C (at first 1.32 Å away) move about 0.65 Å inwards, and two C have formed a bond of 1.38 Å. At a charge of −1, with one unpaired electron and 48% of the atoms' spin on two C, its 2 nearest C (at first 1.32 Å away) move about 0.6 Å inwards, and two C have formed a bond of 1.45 Å. At a charge of +1, with one unpaired electron and 68% of the atoms' spin on two C and two Ca, its 2 nearest C (at first 1.32 Å away) move about 0.65 Å inwards, and two C have formed a bond of 1.32 Å. At a charge of +2, its 2 nearest C (at first 1.32 Å away) move about 0.7 Å inwards, and two C have formed a bond of 1.27 Å. At a charge of −2, its 2 nearest C (at first 1.32 Å away) move about 0.55 Å inwards, and two C have formed a bond of 1.54 Å.", "At a charge of +2 the defect can capture an electron from the conduction-band bottom, which frees 1.04 eV. The atoms then move, by 1.1 amu^½ Å in mass-weighted distance, and give 0.55 eV to phonons, so the emission peaks at 0.49 eV. Of that relaxation, 0.32 eV is the correction for the cell's size, mostly for the ions' polarisation beyond it. The motion and its forces are only those within the cell. By the forces that set off that motion, the phonons' mean energy is 106 meV, and so the Huang–Rhys factor is 5.2. That makes the band 0.57 eV wide at half its height in the cold, and 0.58 eV at 300 K. The two states' parabolas cross 0.11 eV up, which is the classical barrier to capture without light. Any error in HSE06's gap passes into these energies. Stiff modes rule the phonons' mean energy, so the Huang–Rhys factor is a lower bound. By these energies so much of what the capture frees goes to phonons that it would hardly give light, so its peak and width are only for information. In our tests in GaN, this method's emission peaks were 0.15 to 0.9 eV too low.", "That near the conduction-band bottom, and at so high a charge, (−1/−2) may not lie in the gap at all, given the error of the correction for the cell's size.", "H₂ is taken as no richer than at 1000 K and 1 bar, and all else is at 0 K. With the Fermi level less than 0.29 eV above the valence-band top its energy is below zero, so it would form until it had pushed the Fermi level back.", "The charges +1 and −1 are stable by 0.11 eV at most, which is within this method's error, so they may not all be stable. Each charge's spin was chosen at a k-point that splits degenerate levels, and in PBEsol unless another came close there, so a higher one may be the true one."], "on_the_method": {"known_error": "This sort of defect wasn't checked systematically, but donors' levels deeper than 0.1 eV were 0.4 eV from measured ones on average, and anion vacancies' 0.6 eV; formation energies were 0.5 eV off for Schottky and Frenkel pairs, nearly all in halides, and a like calculation of neutral oxygen vacancies was 0.8 eV off."}}, "run_times": {"this_property": ["Our DFT code, r²SCAN single point (14 atoms, 48 k-points): 9 s on 4 vCPUs (Intel Xeon).", "Our DFT code, HSE06 single point with band energies (14 atoms, 54 k-points, bands at 4 k-points): 40 s on 16 vCPUs (Intel Xeon).", "Our DFT code, r²SCAN single point with band energies (14 atoms, 108 k-points, bands at 4 k-points): 13 s on 4 vCPUs (Intel Xeon).", "Our DFT code, r²SCAN DFPT Γ-point phonons, permittivity and Born charges with their ground state (14 atoms, 80 k-points, further k-points of its own for the field's response): 19 s on 16 vCPUs (AMD EPYC).", "Our DFT code, r²SCAN DFPT Γ-point phonons with their ground state (14 atoms, 350 k-points): 35 s on 16 vCPUs (AMD EPYC).", "pydefect, finite-size charge corrections, 17 runs: 2 to 3 s each on 4 vCPUs, summing to 41 s.", "Its runs, timed or not, include those on the perfect crystal, and any on an element, but not those behind its hull of competing phases."]}}